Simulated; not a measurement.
{"formula": "Mg3TeSe2", "space_group": "Cc", "property": "relaxed structure and formation energy", "method": {"name": "r²SCAN+rVV10", "program": "dft", "known_error": "On compounds with a large volume per atom in our tests, it missed measured formation enthalpies by 0.06 eV per atom and volumes by 1.7% on average. Its competing phases and elements may have used any of our builds. Put on one zero, their energies agreed within 0.13 meV per atom in nine of ten, but about one magnetic run in fifty ended in another state."}, "notes": ["A learned potential took the relaxation's first steps, and DFT finished it. No distortion of lower symmetry was looked for, except any that an order of spins or orbitals brings, so the crystal may be unstable against one.", "The values with spin–orbit coupling rest on a further run, with no atom moved. All the others leave it out.", "The hull is built from a list of measured and predicted phases of these elements, in the same method. Most of those were relaxed by a learned potential and then loosely by DFT, which in a few left the potential's cell as it was.", "A label such as Mg1 counts that element's sites, in the structure's order.", "The formation energy is relative to hcp Mg, trigonal Te and trigonal Se.", "Our list of phases has no other structure of this formula, so none was compared.", "The gap in r²SCAN+rVV10 is typically 20 to 30% too narrow, by our tests.", "With spin–orbit coupling a gap in r²SCAN+rVV10 is usually too narrow, so it needn't be nearer the real one than the gap without."], "structure": {"cell": {"a": 7.461, "b": 12.939, "c": 7.452, "beta": 109.3}, "sites": [["Mg", "4a", 0, 0.0824, 0], ["Mg", "4a", 0.0262, 0.239, 0.5018], ["Mg", "4a", 0.031, 0.4057, 0.0222], ["Te", "4a", 0.3934, 0.086, 0.1308], ["Se", "4a", 0.3928, 0.2544, 0.6339], ["Se", "4a", 0.3947, 0.4175, 0.1332]], "relaxed_in": "r²SCAN+rVV10", "before_relaxation": {"source": "a calculated one from the Alexandria database", "space_group": "Cc", "cell": {"a": 7.553, "b": 13.102, "c": 7.527, "beta": 109.32}, "sites": [["Mg", "4a", 0, 0.0824, 0], ["Mg", "4a", 0.0251, 0.2398, 0.5017], ["Mg", "4a", 0.0311, 0.4059, 0.0236], ["Te", "4a", 0.3929, 0.0856, 0.1311], ["Se", "4a", 0.392, 0.2542, 0.6332], ["Se", "4a", 0.3945, 0.4173, 0.1326]]}}, "values": {"formation_energy_eV_per_atom": -1.298, "energy_above_hull_meV_per_atom": 27, "cohesive_energy_eV_per_atom": 3.52, "band_gap_eV": 2.95, "gap_is_direct": false, "least_direct_gap_eV": 2.97, "density_g_per_cm3": 3.51, "volume_Å3_per_atom": 28.29, "magnetic_order": "none", "formation_energy_with_spin_orbit_eV_per_atom": -1.294, "band_gap_with_spin_orbit_eV": 2.82, "least_direct_gap_with_spin_orbit_eV": 2.82, "dimensions_of_bonding": 3, "is_polar": true, "nearest_neighbours_Å": {"Mg–Se": 2.57, "Mg–Te": 2.76}, "neighbours": {"Mg1": "3 Se (1 at 2.57 and 2 at 2.58 Å) and 1 Te at 2.77 Å [MgSe₃Te tetrahedron, angles 106 to 113°]", "Mg2": "3 Se (1 at 2.58 and 2 at 2.59 Å) and 1 Te at 2.77 Å [MgSe₃Te tetrahedron, angles 105 to 114°]", "Mg3": "2 Se at 2.57 Å and 2 Te at 2.76 and 2.78 Å [MgSe₂Te₂ tetrahedron, angles 103 to 116°]", "Te": "4 Mg (1 at 2.76, 2 at 2.77 and 1 at 2.78 Å)", "Se1": "4 Mg (2 at 2.57 and 2 at 2.59 Å)", "Se2": "4 Mg (1 at 2.57 and 3 at 2.58 Å)"}, "lowest_mixture_of_other_formulas": [{"formula": "MgSe", "space_group": "Fm-3m", "share_of_atoms": 0.667, "formation_energy_eV_per_atom": -1.473, "structure_is_from": "the Materials Project"}, {"formula": "MgTe", "space_group": "P6_3mc", "share_of_atoms": 0.333, "formation_energy_eV_per_atom": -1.029, "structure_is_from": "the Materials Project"}], "energy_above_that_mixture_meV_per_atom": 27}, "notes_on_the_results": {"notes": ["Through their 1 Te and 3 Se, Mg1 and Mg2 each share corners with 12 Mg (Mg–Se/Te–Mg 105 to 113°). Through its 2 Te and 2 Se, Mg3 shares corners with 12 Mg (Mg–Se/Te–Mg 105 to 112°).", "The relaxed crystal is itself among the listed phases, one from Alexandria.", "No moments survive from a start with parallel spins.", "The band gap is indirect, from the zone-boundary point k = (0, 1, 0) to Γ. The least direct gap lies at Γ. Here k is in the reciprocal axes of the conventional cell."]}, "run_times": {"relaxation_and_ground_state": ["The learned potential PET-MAD, first guess at the structure, which DFT may not use (12 atoms): 16 s on 4 vCPUs (AMD EPYC).", "r²SCAN+rVV10 single point, 3 runs (12 atoms): from 13 s (3×3×3 k-mesh) to 62 s (5×5×5 k-mesh) on 4 vCPUs (Intel Xeon), summing to 92 s.", "r²SCAN+rVV10 relaxation (12 atoms, 3×3×3 k-mesh, 4 steps): 16 s on 4 vCPUs (AMD EPYC 9R45).", "r²SCAN+rVV10 single point with band energies, 2 runs (12 atoms, 3×3×3 k-mesh): 10 s (bands at 10 k-points) and 29 s (bands at 77 k-points) on 4 vCPUs (AMD EPYC 9R45).", "r²SCAN+rVV10+SOC single point with band energies (12 atoms, 3×3×3 k-mesh, bands at 9 k-points): 64 s on 4 vCPUs (Intel Xeon 6975P-C).", "r²SCAN+rVV10+SOC single point with band energies (12 atoms, 3×3×3 k-mesh, with a search for the band edges over many further k-points): 3 s on one H100 GPU.", "Together these used 15 vCPU-minutes and 3 s of an H100."]}}